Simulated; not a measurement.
{"formula": "CdZn2Se3", "space_group": "Cc", "property": "spontaneous polarisation and its reversal", "method": {"name": "r²SCAN+rVV10, by the Berry phase along a path from a relaxed non-polar structure, at 0 K", "program": "The DFT code, with our own scripts for that structure, the path, the branch and the barrier", "known_error": "The error of these figures isn't known, since our tests against measurement counted no such run."}, "notes": ["Of six far references that were found, DFT was given only the two that a learned potential, PET-OMat, chose after relaxing each itself. No value here is the potential's.", "References were sought only in the crystal's primitive cell. An antipolar order that needs a larger cell wasn't tried, and could lie far lower, even below the crystal.", "The search can miss a real ferroelectric, as in our tests it did NaNO₂, which reverses by turning its groups.", "The remaining notes are on the crystal's structure and ground state.", "The gap in r²SCAN+rVV10 is typically 20 to 30% too narrow, by our tests."], "caution": "Some of these results are doubtful; see the notes after them.", "structure": {"cell": {"a": 7.084, "b": 12.316, "c": 7.061, "beta": 109.12}, "sites": [["Cd", "4a", 0, 0.0866, 0], ["Zn", "4a", 0.0004, 0.4169, 0.0027], ["Zn", "4a", 0.0014, 0.2546, 0.5036], ["Se", "4a", 0.1069, 0.4185, 0.37], ["Se", "4a", 0.1348, 0.2615, 0.8719], ["Se", "4a", 0.1373, 0.0938, 0.3931]], "relaxed_in": "r²SCAN+rVV10", "starting_structure": "a calculated one from the Alexandria database"}, "values": {"spontaneous_polarisation_μC_per_cm2": null, "switching_barrier_upper_bound_meV_per_atom": null, "polar_well_depth_upper_bound_meV_per_atom": null, "ideal_switching_field_upper_bound_MV_per_cm": null}, "ground_state": {"method": "r²SCAN+rVV10", "program": "dft", "energy_above_hull_meV_per_atom": 7, "magnetic_order": "none"}, "notes_on_the_results": {"notes": ["This run failed a check, so its figures are only in these notes, as calculated, and aren't given as values. The route that was found is so long and so high that it says little of the crystal's own polarisation.", "The polarisation came out as 55.4 μC/cm², along [−1 0 −0.34]. The polarisation is the change from the reference, a non-polar structure halfway to the reversed crystal, on the one branch that the Berry phase follows over 10 points of a path from there to the crystal, which are interpolated and not relaxed. It is the charge that this route carries, and one that moves other atoms, or turns whole molecules, can give another size or the opposite sign.", "Relaxed with its symmetry held, the reference has space group C2/c, and came out 328 meV per atom above the crystal.", "With its own axes and origin, it has a = 6.987 Å, b = 12.397 Å, c = 7.171 Å and beta = 115.78°, with Cd at 4e (0, 0.2121, 0.25), Zn at 8f (0.1893, 0.4291, 0.9966), Se at 4e (0, 0.0125, 0.25), Se at 4e (0, 0.4144, 0.25) and Se at 4e (0, 0.7085, 0.25).", "From the reference to the crystal, the crystal's sites move along the polarisation by Cd +0.83, Zn1 +0.47, Zn2 +1.22, Se1 +0.13, Se2 −0.06 and Se3 −0.07 Å, measured from the mean of the Se atoms. The largest shift in any direction is 1.55 Å, of Cd.", "Barrier to reversal: 328 meV per atom, since the reference is the top of the path. Another route could be easier.", "Ideal switching field: 141 MV/cm, from the path's steepest slope of the energy against the polarisation, with the whole crystal turning over at once. That is 3.6 times the path's mean slope, against 1.5 in a simple double well. Much of it may therefore arise because the points between the ends aren't relaxed. Real crystals switch at far lower fields, by moving the walls between domains, if they don't break down first.", "The path has a gap at every point that was calculated, and the reference's is 0.36 eV.", "Another reference, in space group P-1, lies 185 meV per atom above the crystal, so the polar well is at most that deep. Its unrelaxed path's barrier is 356 meV per atom. By that route the polarisation would be 58.7 μC/cm² along −c, since other atoms end in other places, and so more or less charge is carried across the crystal.", "The search found only far references, which take a large shear, or a shift of over 1.2 Å for some atom or 0.56 Å as a root mean square. A real crystal may well not switch by so long a route.", "A path with a barrier of over 300 meV per atom doesn't show that a field could reverse the crystal."]}, "run_times": {"this_property": ["The learned potential PET-OMat, screening of polarisation-switching paths (12 atoms, 6 paths): 26 s on 4 vCPUs (AMD EPYC).", "r²SCAN+rVV10 relaxation, 4 runs (12 atoms): from 16 s (36 k-points, 5 steps) to 35 s (48 k-points, 16 steps) on 16 vCPUs (AMD EPYC), summing to 96 s.", "r²SCAN+rVV10 single point, 2 runs (12 atoms): 11 s (135 k-points) and 18 s (150 k-points) on 16 vCPUs (AMD EPYC).", "r²SCAN+rVV10 single point with band energies, 3 runs (12 atoms): from 9 s (36 k-points, bands at 29 k-points) to 20 s (36 k-points, bands at 124 k-points) on 16 vCPUs (AMD EPYC), summing to 45 s.", "r²SCAN+rVV10 single point with band energies (12 atoms, 100 k-points, bands at 5 k-points): 19 s on 4 vCPUs (AMD EPYC).", "r²SCAN+rVV10 single point with Berry-phase polarisation, 19 runs (12 atoms, 5×5×5 k-mesh): 11 to 24 s each on 16 vCPUs (AMD EPYC), summing to 5.3 min.", "Together these used 2.2 vCPU-hours."]}}